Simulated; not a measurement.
{"formula": "Pb8Cd(BO3)6", "space_group": "R-3", "property": "large polarons", "method": {"name": "r²SCAN, by Fröhlich's model and Feynman's solution of it, from the band masses, the Born charges and the vibrations at Γ", "program": "dft", "known_error": "In our tests on six simple semiconductors and halides, the electrons' coupling lay within 20% of the value that follows from measurements in five (listed by Devreese, arXiv:cond-mat/0004497) and was half of it in CuCl (whose measured phonon we took from memory), and holes, edges of d or f bands and compounds of Pb, Bi or Po weren't tested."}, "notes": ["Spin–orbit coupling is left out. Where an edge is made of the levels of Pb, other than s levels, it can change that carrier's mass severalfold, and the other values change with the mass.", "Masses are in electron masses, at the polar phonons' energy from each band edge, and α is the Fröhlich coupling. The model leaves out short-range forces, which can trap a carrier whatever its α.", "Here k is in the reciprocal vectors of the cell that is given.", "The remaining notes are on the crystal's structure and ground state.", "The gap in r²SCAN is typically 20 to 30% too narrow, by our tests.", "With spin–orbit coupling a gap in r²SCAN is usually too narrow, so it needn't be nearer the real one than the gap without."], "structure": {"cell": {"a": 9.663, "c": 18.884}, "sites": [["Pb", "6c", 0, 0, 0.1901], ["Pb", "18f", 0.0299, 0.2713, 0.5827], ["Cd", "3a", 0, 0, 0], ["B", "18f", 0.0132, 0.6031, 0.5694], ["O", "18f", 0.0018, 0.4025, 0.1317], ["O", "18f", 0.0323, 0.1953, 0.0778], ["O", "18f", 0.0672, 0.5581, 0.4155]], "relaxed_in": "r²SCAN", "starting_structure": "a calculated one from the Materials Cloud three-dimensional crystals database, as copied in the data set Massive Atomic Diversity"}, "values": {"electron_frohlich_coupling": 6.6, "electron_polaron_binding_meV": null, "electron_polaron_mass_m_e": null, "hole_frohlich_coupling": 9.55, "hole_polaron_binding_meV": null, "hole_polaron_mass_m_e": null, "mean_longitudinal_polar_phonon_meV": 37}, "ground_state": {"method": "r²SCAN", "program": "dft", "energy_above_hull_meV_per_atom": 1, "magnetic_order": "none"}, "notes_on_the_results": {"notes": ["ε∞ is 3.98 and ε₀ is 17.4, and 1/ε∞ − 1/ε₀, as a mean over directions, is 0.192. The longitudinal polar modes that screen most lie between 14 and 156 meV. One mean stands for them only roughly.", "Electrons, at the zone-boundary point k = (0.5, 0, 0.5): the conductivity mass is 2.1, and α uses ⟨√m⟩² = 2.7. Summed over the polar modes, α is 6.60, and with a mean phonon of 37 meV the length √(ħ/2mω) is 6.1 Å. The polaron is bound by 279 meV, and its mass is 52. With the band's anisotropy, the coupling adds to the polaron's mass, to first order, as α = 9.66 would in a round band. By direction and band, the masses run from about 0.83 to 21 or more, so one mass stands for them only roughly. The polaron's binding and mass count as no value, since so strongly coupled a carrier may well trap itself and hop, which a large polaron's model doesn't describe.", "Holes, at the zone-boundary point k = (0, 0, 1.5): the conductivity mass is 4.6, and α uses ⟨√m⟩² = 5.8. Summed over the polar modes, α is 9.55, and with a mean phonon of 37 meV the length √(ħ/2mω) is 4.2 Å. The polaron is bound by 471 meV, and its mass is 470. With the band's anisotropy, the coupling adds to the polaron's mass, to first order, as α = 10.71 would in a round band. By direction and band, the masses run from about 1.8 to 17 or more, so one mass stands for them only roughly. The polaron's binding and mass count as no value, since so strongly coupled a carrier may well trap itself and hop, which a large polaron's model doesn't describe.", "Each band within 0.12 eV of an edge is calculated out to 0.4 Å⁻¹ from it, and interpolated smoothly between the calculated directions. The conductivity mass is from the carriers' mean squared speed in those bands, by Boltzmann's weights. Their kT is set to two fifths of the phonons' energy, so that a parabolic band's current would be carried at that energy.", "For the coupling and the range of masses, a band is taken as a parabola in each direction, which understates α and the polaron's mass where it flattens further out. Where it doesn't reach the phonons' energy, the parabola is fitted where it comes nearest to that, and is rough. In the coupling, a split-off band counts by its Boltzmann factor at 300 K, or is left out if it's over 0.04 eV away and flat in some direction. A polaron's mass is the conductivity mass times the factor that Feynman's whole solution gives for the ellipsoid that best fits its band."]}, "run_times": {"this_property": ["r²SCAN DFPT Γ-point phonons, permittivity and Born charges with their ground state (33 atoms, 3×3×3 k-mesh, further k-points of its own for the field's response): 96 s on 16 vCPUs (Intel Xeon).", "r²SCAN single point with band energies, 2 runs (33 atoms, 3×3×3 k-mesh): 28 s (bands at 77 k-points) and 38 s (bands at 189 k-points) on 16 vCPUs (Intel Xeon).", "Together these used 43 vCPU-minutes."]}}